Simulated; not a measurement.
{"formula": "Pd(NO3)2·2H2O", "space_group": "P2_1/c", "property": "band gap under pressure", "method": {"name": "r²SCAN+rVV10, from cells of slightly less and more volume with the shape and atoms relaxed, at 0 K", "program": "dft", "known_error": "In our tests of r²SCAN on nine mostly stiff crystals without moments, the gap's dE/d ln V was on average 1.0 eV from the measured one and its dE/dP 7 meV per GPa, though a soft crystal's error per GPa can be many times that."}, "notes": ["Its molecules, chains or layers are only weakly bound to one another, so the modulus, and any slope per GPa, is rough.", "The remaining notes are on the crystal's structure and ground state.", "In a crystal of molecules, the gap in r²SCAN+rVV10 was typically 35 to 45% narrower than by G₀W₀ in our tests."], "caution": "Some of these results are doubtful; see the notes after them.", "values": {"gap_slope_with_pressure_meV_per_GPa": -3.9, "gap_slope_with_log_volume_eV": 0.1, "least_direct_gap_slope_with_log_volume_eV": 0.26, "hydrostatic_bulk_modulus_GPa": 24.7}, "structure": {"cell": {"a": 5.542, "b": 5.258, "c": 10.093, "beta": 97.02}, "sites": [["Pd", "2a", 0, 0, 0], ["N", "4e", 0.2388, 0.2288, 0.7231], ["H", "4e", 0.2614, 0.5994, 0.0415], ["H", "4e", 0.4236, 0.6672, 0.5942], ["O", "4e", 0.157, 0.0973, 0.283], ["O", "4e", 0.1898, 0.214, 0.5917], ["O", "4e", 0.3016, 0.7241, 0.5208], ["O", "4e", 0.3694, 0.0572, 0.7748]], "relaxed_in": "r²SCAN+rVV10", "starting_structure": "a calculated one from the Materials Project"}, "ground_state": {"method": "r²SCAN+rVV10", "program": "dft", "energy_above_hull_meV_per_atom": 5, "band_gap_eV": 2.09, "magnetic_order": "none"}, "notes_on_the_results": {"notes": ["With 2% less and more volume (steps of 0.02 in ln V), and the shape and atoms relaxed, the pressure changes by +0.54 and −0.45 GPa, which is a bulk modulus of 24.7 GPa. Each 1% of volume changes a by 0.46%, b by 0.09% and c by 0.55%, and the angles too.", "The r²SCAN+rVV10 gap changes by −2 meV when squeezed and by +2 meV when stretched, so dE/d ln V is 0.10 eV and dE/dP is −3.9 meV per GPa.", "The least direct gap changes by −5 meV when squeezed and by +5 meV when stretched, so its dE/d ln V is 0.26 eV and its dE/dP is −10.5 meV per GPa.", "A slope of under 1 eV in the volume is within the method's error, so even its sign is unsure."]}, "run_times": {"this_property": ["r²SCAN+rVV10 relaxation in a fixed cell, 9 runs (30 atoms, 144 k-points): from 9 s (1 step) to 44 s (7 steps) on 16 vCPUs, summing to 4.6 min.", "r²SCAN+rVV10 single point with band energies, 3 runs (30 atoms, 36 k-points, bands at 28 k-points): 7 to 11 s each on 16 vCPUs (Intel Xeon), summing to 26 s.", "Together these used 80 vCPU-minutes."]}}